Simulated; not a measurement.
{"formula": "GeN2", "space_group": "Pa-3", "property": "point defect", "of": {"defect": "N vacancy"}, "method": {"name": "HSE06 supercell at one k-point, with the atoms held where r²SCAN left them after a search in PBEsol, and corrected for its size", "program": "VASP 6.6.1, with our DFT code for the band gap and the permittivities, and pydefect 0.10.1 for the correction", "known_error": "Seven anion vacancies' levels were 0.5 eV from measured ones on average."}, "notes": ["Charges from +3 to −3 were calculated, in a supercell of 108 atoms whose images lie 10.5 Å apart. There, at one mean-value k-point, away from Γ, VASP relaxed twelve defect structures with PBEsol, and then, with r²SCAN, the best at each charge that the defect held. A relaxation stops, often at its first step in the second functional, once it is predicted to gain under 4 meV more in the first or 8 meV in the second, and that gain is counted. One that runs out of steps may have up to 50 meV left. The size correction (after Kumagai and Oba) uses a static permittivity of 14.8.", "Only the nearest neighbours are listed, so longer bonds may be left out.", "The remaining notes are on the crystal's structure and ground state.", "The gap in r²SCAN is typically 20 to 30% too narrow, by our tests."], "caution": "Some of these results are doubtful; see the notes after them.", "structure": {"cell": {"a": 4.678}, "sites": [["Ge", "4a", 0, 0, 0], ["N", "8c", 0.4103, 0.4103, 0.4103]], "relaxed_in": "r²SCAN", "starting_structure": "a calculated one from the Open Quantum Materials Database"}, "values": {"host_band_gap_eV": 3.86, "stable_charges": null, "transition_levels": [{"charges": "+1/-1", "above_valence_band_eV": null, "below_conduction_band_eV": null}, {"charges": "-1/-3", "above_valence_band_eV": 2.91, "below_conduction_band_eV": 0.95}]}, "ground_state": {"method": "r²SCAN", "program": "our DFT code", "energy_above_hull_meV_per_atom": 325, "magnetic_order": "none"}, "notes_on_the_results": {"notes": ["VASP then ran HSE06 on four of the defect's structures and on the perfect cell, with the atoms held. Those are the states that were stable in r²SCAN or might become so, and the hybrid hasn't tested any other charge. The valence-band top is the perfect cell's highest level, moved by r²SCAN's step from its k-point to the true top, and the gap of 3.9 eV is HSE06's by our DFT code.", "The study in r²SCAN has these doubts. A separate search, for the crystal's doping limits, found this defect lower, with a formation energy at the valence-band top of 13.32 eV at a charge of −4. So which charges are stable isn't settled, nor is any level or energy that this undercuts. Whether a charge more positive than 0 is stable isn't known, since that turns on an energy that this method can't give. The hybrid ran only on its structures, so a level beside a charge of −4 isn't settled here either.", "As the Fermi level rises through the gap, the defect's charge seems to go from +1 to −1, then −3. (+1/−1) isn't settled: at a charge of 0, the search for a trapped hole found only one that has at most a quarter of its orbital on any one atom, and whose depth this method can't give. Such a carrier can still be a small polaron that one atom shares with its neighbours. By r²SCAN or r²SCAN+rVV10, with the self-interaction taken out, most that we examined had over two thirds of their orbital on seven atoms. Whatever that state's energy, the charges +1 and −1 cross 1.58 eV above the valence-band top and 2.28 eV below the conduction-band bottom, so the acceptor level is at least that deep. The charge of +1 may not be stable at all, since the state at a charge of 0 may lie lower. (−1/−3) lies 2.91 eV above the valence-band top and 0.95 eV below the conduction-band bottom. It takes more than one electron at once, but there the charge −2 lies 0.04 eV higher, so near that a negative U isn't shown.", "Counting from the valence-band top, the study from r²SCAN's energies, in the same gap, has (+1/−1) unsettled at 1.56 eV; (−1/−2) at 2.93 eV; (−2/−3) at 2.96 eV. Not all of that study's levels are settled.", "At a charge of +1, its nearest N (at first 1.45 Å away) moves about 0.15 Å inwards. At a charge of −1, its nearest N (at first 1.45 Å away) moves about 0.2 Å outwards. At a charge of −3, one Ge atom nearby moves 1.0 Å towards the site, and then has 5 N at 2.16 to 2.32 Å and 2 Ge at 2.48 to 2.51 Å.", "HSE06 often makes so wide a gap too narrow, by a few tenths of an eV or, in the widest, by over 2 eV, so levels may lie further from one edge or both than is given, and one just inside the true gap may be missed."]}, "run_times": {"this_property": ["Our DFT code, r²SCAN single point (12 atoms, 5×5×5 k-mesh): 8 s on 4 vCPUs (Intel Xeon).", "Our DFT code, HSE06 single point with band energies, 2 runs (12 atoms, 5×5×5 k-mesh): 10 s (bands at 1 k-point) and 20 s (bands at 2 k-points) on 16 vCPUs (Intel Xeon).", "Our DFT code, r²SCAN single point with band energies (12 atoms, 250 k-points, bands at 4 k-points): 6 s on 4 vCPUs (Intel Xeon 6975P-C).", "Our DFT code, r²SCAN DFPT Γ-point phonons, permittivity and Born charges with their ground state (12 atoms, 5×5×5 k-mesh, further k-points of its own for the field's response): 16 s on 16 vCPUs (AMD EPYC).", "pydefect, finite-size charge corrections, 30 runs: 1 to 3 s each on 4 vCPUs (AMD EPYC), summing to 68 s.", "Its runs, timed or not, include those on the perfect crystal, and the semilocal search for the defect's structures."]}}